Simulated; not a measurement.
{"step": "RhF5* → RhF4* + F*", "face": "MnP-type RhSi(011)", "about": "Part of a network of reactions for the thermal atomic layer deposition of RhSi on itself. The slab was cut from the crystal at rev-vdW-DF2's lattice (a = 5.570, b = 3.107, c = 6.393 Å), and is 7.0 Å thick, with its lowest 50% of atoms held and Si outermost. In rev-vdW-DF2 it had the lowest surface energy of 38 endings of 9 low-index faces that aren't polar, each in its smallest cell, at chemical potentials midway between those of the film's equilibria with its two neighbouring solids. In rev-vdW-DF2's tests of this slab with Cl, CO and an adatom, a finer k-mesh than the energies' moved an energy of adsorption by up to 0.02 eV (1.2%), and more held layers by 0.05 eV (3.8%), where the percentages are of those energies' mean size. The film is taken to be this form of the crystal, though it may grow in another, or be amorphous.", "method": "Plane-wave PAW DFT in our DFT code. rev-vdW-DF2 made the structures and vibrations, from starts that learned potentials proposed, and r²SCAN+rVV10, optB88-vdW and RPBE are single points on those structures. optB88-vdW is close kin to rev-vdW-DF2, so their agreement shows little, and RPBE has no dispersion, so it binds large fragments too weakly. A star marks what is adsorbed. Each fragment is alone in its cell on a clean face, where a film that grows is crowded and rough. Energies are electronic, with no zero-point energy unless they say so. The slab is Rh48Si48, with its lowest 48 atoms held, in a cell of 1.58 nm² by 25 Å, with a dipole correction. Its k-mesh is 2×2 shifted for structures and 2×2 shifted for energies, which are extrapolated from a Gaussian smearing of 0.2 eV. Each energy had a search for lower electronic states. rev-vdW-DF2's also tested for a magnet, and the other methods have spin only where it found one. Wavenumbers are with the slab held still, so by the reduced mass the stretch of a bond to one of its atoms is too low, by up to about half where that atom is much the lighter. Reactants and products are each at their lowest found, and apart, from runs that aren't among those timed here. Atoms count as bonded within 1.22 times the sum of their covalent radii plus 0.1 Å, and hollows of different stacking aren't told apart.", "search": "The learned potential PET-MAD began 18 scans and 40 guesses with the bonds half made, and refined the lowest, which it also tried at 24 other places. Another learned potential climbed from 32 copies of the lowest tops. DFT tried 4 of the lowest paths, and a lower one may exist. Moves between sites and conformers are taken to be faster than the step. One calculator jumped between all these structures, which is the likely cause of any warning on its trajectory's energy.", "known_errors": ["Against 15 barriers of small molecules on Ru, Rh, Ir and NiAl, derived from measurements (three are those of functionals that match molecular beams, one of them RPBE), the mean absolute error was 0.41 eV (46% of the mean size) in rev-vdW-DF2, 0.50 (55%) in r²SCAN+rVV10, 0.35 (39%) in optB88-vdW and 0.16 (18%) in RPBE. On average rev-vdW-DF2 put the 7 from the gas 0.56 eV (77%) too low, the 5 splittings on the surface 0.29 eV (31%) too low and the 3 recombinations 0.28 eV (22%) too high. In rev-vdW-DF2, 29 differences between them of over 0.2 eV (0.87 on average) were 58% off, and 86% had the right sign. So rev-vdW-DF2 missed our pass mark (0.2 eV and 25%, with differences under 50% off and 85% right in sign). RPBE met it. Trends between faces are barely tested. No measured case had a halogen, a precursor or a large ligand, or was on Mo or a silicide.", "In all 26 whole reactions that were checked against tabulated enthalpies (of metal halides, carbonyls and RuO₄), all four methods put the way from the gaseous precursor to the film too far uphill, by a mean 1.6 to 1.9 eV a molecule (47% to 57% of the mean size). Their spread doesn't show this error, and how it's shared among the steps is unknown.", "A random 162 steps were searched again on PET-MAD alone, about three times as hard and from another seed. In rev-vdW-DF2 its top was over 0.1 eV lower (about 14% of a typical barrier) in 24, and that much higher in 11. Only 10 of the lower ones were converged saddles that lead to the products, and those were at most 0.5 eV lower.", "As a test of the program alone, VASP made r²SCAN+rVV10 single points on the same structures for 1099 steps of smaller fragments without spin. Its barriers differed from our DFT code's by a mean 0.004 eV (0.6% of their mean size), and by at most 0.03."], "outcome": "The top is a saddle that was converged on DFT's forces, with a negative curvature along its mode. DFT relaxations from its two sides gave the structures before and after it. Those could stop at 0.05 eV/Å, so either may be a shelf and no true minimum. The saddle's mode hardly changes the reacting Rh–F distance, so it's mainly another motion, such as a turn, a slide or an approach to the slab.", "top_above_the_reactants_eV": {"rev-vdW-DF2": 0.07, "r²SCAN+rVV10": 0.14, "optB88-vdW": 0.06, "RPBE": 0.08, "range": "0.08 eV, of values near zero (0.08 eV without RPBE)"}, "reaction_energy_eV": {"rev-vdW-DF2": -2.28, "r²SCAN+rVV10": -2.4, "optB88-vdW": -2.3, "RPBE": -2.24, "range": "0.16 eV, 7% of their mean size (0.12 eV without RPBE)", "signs": "agree"}, "rates": {"about": "By transition-state theory, at kT/h over the highest in free energy of the top and the two sides, with no tunnelling, diffusion or count of equivalent paths. Where two fragments meet, a constant is per site, and is to be multiplied by both coverages. The adsorbate's atoms vibrate harmonically on a rigid slab, with imaginary modes and those under 50 cm⁻¹ raised to that, which understates the entropy of what is loosely bound.", "°C": [200, 300, 400], "forward": {"rev-vdW-DF2_zero_point_change_to_the_top_eV": -0.01, "rev-vdW-DF2_prefactor_over_the_top_at_300_°C_per_s": "2.1e+12", "log10_rate_constant_per_s": {"rev-vdW-DF2": [11.7, 11.8, 11.9], "r²SCAN+rVV10": [11.0, 11.2, 11.4], "optB88-vdW": [11.8, 11.9, 12.0], "RPBE": [11.6, 11.7, 11.8], "range": [0.8, 0.7, 0.6], "range_without_RPBE": [0.8, 0.7, 0.6]}}, "backward": {"rev-vdW-DF2_zero_point_change_to_the_top_eV": -0.01, "rev-vdW-DF2_prefactor_over_the_top_at_300_°C_per_s": "2.8e+12", "log10_rate_constant_per_s": {"rev-vdW-DF2": [-12.5, -8.1, -5.0], "r²SCAN+rVV10": [-14.4, -9.7, -6.4], "optB88-vdW": [-12.5, -8.1, -5.1], "RPBE": [-12.1, -7.8, -4.8], "range": [2.3, 1.9, 1.6], "range_without_RPBE": [1.9, 1.6, 1.4]}}}, "in_rev-vdW-DF2": {"apart": {"RhF5*": "Rh to 1 Rh and 2 Si; F to 1 Si (×2); F to 1 Rh", "RhF4*": "Rh to 1 Rh and 2 Si; F to 1 Rh; F to 1 Si (×2)", "F*": "F to 1 Si"}, "along_the_path": {"before": {"eV_against_the_top_on_the_structures_mesh": -0.07, "parting_Rh1–F4_Å": 2.2, "bonded": "Rh to 1 Rh and 2 Si; F to 1 Si (×2); F to 1 Rh"}, "top": {"eV_against_the_top_on_the_structures_mesh": 0.0, "parting_Rh1–F4_Å": 2.19, "bonded": "Rh to 1 Rh and 2 Si; F to 1 Si (×2); F to 1 Rh"}, "after": {"eV_against_the_top_on_the_structures_mesh": -1.91, "parting_Rh1–F4_Å": 3.2, "bonded": "Rh to 2 Rh and 1 Si; F to 1 Si (×3); F to 1 Rh"}}, "at_the_top": {"bonds_to_the_slab_Å": {"Rh1–Rh(s)": [2.72], "Rh1–Si(s)": [3.02, 3.03], "F3–Si(s)": [1.69], "F4–Si(s)": [1.69], "F5–Rh(s)": [2.33]}, "own_bonds_Å": {"Rh1–F2": 1.96, "Rh1–F3": 2.24, "Rh1–F4": 2.19, "Rh1–F5": 1.93, "Rh1–F6": 1.94}, "bader_charge_e": -2.06, "bader_charges_e": {"Rh1": 1.29, "F2": -0.6, "F3": -0.81, "F4": -0.8, "F5": -0.57, "F6": -0.56}, "work_function_eV": {"clean": 4.84, "with_it": 6.08}, "d_band_centre_of_the_bonded_atoms_when_clean_eV": -2.06, "largest_move_of_a_slab_atom_Å": 0.2, "wavenumbers_cm-1": "32i 63 101 106 120 139 163 184 205 221 247 249 285 463 504 505 528 548", "structure_Å": "Rh1 0.00 0.00 1.75; F2 -0.21 1.95 1.61; F3 2.24 0.03 1.82; F4 0.07 -2.19 1.82; F5 -1.92 -0.15 1.65; F6 0.00 0.05 3.69; Rh(s) 0.40 -0.38 -0.91; Si(s) 2.57 -0.02 0.16; Si(s) 0.15 -2.58 0.18; Rh(s) -2.24 0.65 -0.51"}}, "notes": ["Past the top further bonds part, to give RhF3* + 2 F*, so the path doesn't end at the equation's products, and any backward rate follows only from detailed balance."], "run_times": ["a search for a fragment's poses with the learned potential PET-MAD (102 atoms): 658 s on 16 vCPUs (AMD EPYC).", "a search for a step's saddles with the learned potential PET-MAD (102 atoms): 1,282 s on 16 vCPUs (AMD EPYC).", "rev-vdW-DF2 search for a saddle and its ends in our DFT code, with the learned potential PET-MAD choosing the steps, 2 runs (102 atoms): 727 to 2,401 s each on 16 vCPUs (AMD EPYC, Intel Xeon).", "rev-vdW-DF2 relaxation of a slab in our DFT code (96 atoms): 34 s on 16 vCPUs (AMD EPYC).", "rev-vdW-DF2 single point on a slab in our DFT code, with a search for lower electronic states, 3 runs (96 to 102 atoms): 30 to 282 s each on 16 vCPUs (AMD EPYC).", "r²SCAN+rVV10 single point on a slab in our DFT code, with a search for lower electronic states, 2 runs (96 to 102 atoms): 138 to 815 s each on 16 vCPUs (AMD EPYC, Intel Xeon).", "optB88-vdW single point on a slab in our DFT code, with a search for lower electronic states, 2 runs (96 to 102 atoms): 26 to 37 s each on 16 vCPUs (AMD EPYC).", "RPBE single point on a slab in our DFT code, with a search for lower electronic states, 2 runs (96 to 102 atoms): 19 to 99 s each on 16 vCPUs (AMD EPYC, Intel Xeon).", "searches for saddles and their ends with a learned potential, and not DFT (102 atoms): 38 s on one shared H100.", "rev-vdW-DF2 force constants of an adsorbate by finite differences in our DFT code (102 atoms): 533 s on 16 vCPUs (AMD EPYC)."]}